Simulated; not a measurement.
{"formula": "Dy4GaSbS9", "space_group": "Aea2", "property": "the band gap in LAK, TASK, mTASK or HLE17, semilocal stand-ins for a hybrid", "method": {"name": "a meta-GGA made for gaps, starting from the crystal as relaxed in r²SCAN", "program": "VASP 6.6.1", "settings": {"functional": "mTASK"}, "run_in": "mTASK", "in_general": "Each meta-GGA is self-consistent on the ground state's structure and magnetic order, without spin–orbit coupling. Against measured gaps, our mean signed errors for s–p semiconductors and for insulators over 4.5 eV were: TASK +0.1 and −0.5 eV, mTASK +0.4 and +0.5, LAK −0.2 and −2.4, HLE17 −0.3 and −1.7, and r²SCAN −0.6 and −2.5. All were low for oxides with empty d shells, and TASK averaged −0.7 in oxides and fluorides. VASP gives the levels, and our own scripts find the band edges. Any check in GPAW calls Libxc through a wrapper of our own for LAK and HLE17, and makes some of its PAW files afresh.", "caveats": ["Our PAW files hold the 4f electrons of Dy in the core, as those of a trivalent ion, so its 4f moments and levels are left out unless a method treats that shell by name."]}, "structure": {"cell": {"a": 13.488, "b": 13.842, "c": 14.099}, "sites": [["Dy", "8b", 0.0995, 0.1716, 0], ["Dy", "8b", 0.1039, 0.1093, 0.4534], ["Dy", "8b", 0.1865, 0.1659, 0.719], ["Dy", "8b", 0.1883, 0.3902, 0.4919], ["Ga", "8b", 0.0903, 0.3947, 0.2272], ["Sb", "8b", 0.1141, 0.4204, 0.7634], ["S", "4a", 0, 0, 0.0081], ["S", "4a", 0, 0, 0.6341], ["S", "8b", 0.014, 0.1928, 0.8197], ["S", "8b", 0.0695, 0.254, 0.575], ["S", "8b", 0.0819, 0.0945, 0.257], ["S", "8b", 0.0996, 0.4093, 0.9366], ["S", "8b", 0.1886, 0.3005, 0.1322], ["S", "8b", 0.1968, 0.4866, 0.316], ["S", "8b", 0.2442, 0.2321, 0.3873], ["S", "8b", 0.2464, 0.0578, 0.0713]], "relaxed_in": "r²SCAN", "starting_structure": "a measured one from the Crystallography Open Database"}, "values": {"band_gap_in_mTASK_in_eV": 3.5, "excess_of_the_least_direct_gap_over_the_band_gap_in_mTASK_in_eV": 0.04}, "notes_on_the_results": {"notes": ["Band gap in mTASK, by VASP, on the structure that r²SCAN gave: 3.50 eV, indirect, from a point near k = (0.35, 0.03, 0) to a point near k = (0.33, 0, 1). The least direct gap is 3.54 eV, at a point near k = (0.35, 0.03, 0). Here k is in the reciprocal axes of the conventional cell.", "Band gap in r²SCAN itself, by our DFT code in the ground state: 2.61 eV, indirect, from a point near k = (0.35, 0.03, 0) to the zone-boundary point k = (0, 0, 1)."]}, "run_times": {"this_calculation": ["VASP, mTASK ground state and band-edge search (60 atoms, 8 k-points): 2.9 h on 16 vCPUs (AMD EPYC)."]}}